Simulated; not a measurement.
{"formula": "Ag5SbSe5", "space_group": "C2/m", "property": "relaxed structure and formation energy", "method": {"name": "r²SCAN", "program": "dft", "known_error": "On compounds other than oxides and halides in our tests, it missed measured formation enthalpies by 0.06 eV per atom and volumes by 1.6% on average. Its competing phases and elements may have used any of our builds. Put on one zero, their energies agreed within 0.13 meV per atom in nine of ten, but about one magnetic run in fifty ended in another state."}, "notes": ["A learned potential took the relaxation's first steps, and DFT finished it. No distortion of lower symmetry was looked for, except any that an order of spins or orbitals brings, so the crystal may be unstable against one.", "The values with spin–orbit coupling rest on a further run, with no atom moved. All the others leave it out.", "The hull is built from a list of measured and predicted phases of these elements, in the same method. Most of those were relaxed by a learned potential and then loosely by DFT, which in a few left the potential's cell as it was.", "In our tests the cohesive energies of 22 transition metals missed by 0.4 eV per atom on average, and a compound carries its elements' errors in proportion.", "The states at the Fermi level are averaged over about 0.1 eV.", "A label such as Ag1 counts that element's sites, in the structure's order.", "The formation energy is relative to fcc Ag, rhombohedral Sb and trigonal Se.", "Our list of phases has no other structure of this formula, so none was compared."], "structure": {"cell": {"a": 12.441, "b": 5.449, "c": 7.794, "beta": 107.81}, "sites": [["Ag", "2a", 0, 0, 0], ["Ag", "4i", 0.335, 0, 0.6751], ["Ag", "4i", 0.3459, 0, 0.1581], ["Sb", "2c", 0, 0, 0.5], ["Se", "2d", 0, 0.5, 0.5], ["Se", "4i", 0.1555, 0, 0.3084], ["Se", "4i", 0.1705, 0, 0.8376]], "relaxed_in": "r²SCAN", "before_relaxation": {"source": "a calculated one from the Alexandria database", "space_group": "C2/m", "cell": {"a": 12.614, "b": 5.497, "c": 7.852, "beta": 108.19}, "sites": [["Ag", "2a", 0, 0, 0], ["Ag", "4i", 0.3343, 0, 0.6731], ["Ag", "4i", 0.3423, 0, 0.1628], ["Sb", "2c", 0, 0, 0.5], ["Se", "2d", 0, 0.5, 0.5], ["Se", "4i", 0.1546, 0, 0.3093], ["Se", "4i", 0.1715, 0, 0.8387]]}}, "values": {"formation_energy_eV_per_atom": -0.106, "energy_above_hull_meV_per_atom": 59, "cohesive_energy_eV_per_atom": 2.79, "band_gap_eV": 0.0, "states_at_fermi_level_per_eV_per_atom": 0.37, "unenhanced_sommerfeld_coefficient_mJ_per_K2_per_mol_of_atoms": 0.88, "density_g_per_cm3": 6.97, "volume_Å3_per_atom": 22.86, "magnetic_order": "none", "formation_energy_with_spin_orbit_eV_per_atom": -0.101, "band_gap_with_spin_orbit_eV": 0.0, "states_at_fermi_level_with_spin_orbit_per_eV_per_atom": 0.37, "dimensions_of_bonding": 3, "is_polar": false, "nearest_neighbours_Å": {"Ag–Se": 2.58, "Sb–Se": 2.72}, "neighbours": {"Ag1": "4 Se (2 at 2.58 and 2 at 2.78 Å) [AgSe₄ square]", "Ag2 and Ag3": "5 Se at 2.72 to 3.04 Å [AgSe₅ square pyramid]", "Sb": "6 Se (2 at 2.72, 2 at 2.78 and 2 at 2.83 Å) [SbSe₆ octahedron, angles 87 to 93°]", "Se1": "2 Sb at 2.72 Å and 4 Ag (2 at 2.77 and 2 at 2.79 Å)", "Se2": "5 Ag at 2.58 to 3.04 Å and 1 Sb at 2.78 Å", "Se3": "5 Ag at 2.72 to 2.78 Å and 1 Sb at 2.83 Å"}, "shortest_distances_of_other_pairs_Å": {"Ag–Ag": 3.73, "Ag–Sb": 3.88}, "lowest_mixture_of_other_formulas": [{"formula": "Ag2Se", "space_group": "P2_12_12_1", "share_of_atoms": 0.455, "formation_energy_eV_per_atom": -0.132, "structure_is_from": "the Materials Project"}, {"formula": "AgSbSe2", "space_group": "C2/c", "share_of_atoms": 0.364, "formation_energy_eV_per_atom": -0.242, "structure_is_by_analogy": true}, {"formula": "AgSe2", "space_group": "Pnnm", "share_of_atoms": 0.182, "formation_energy_eV_per_atom": -0.088, "structure_is_by_analogy": true}], "energy_above_that_mixture_meV_per_atom": 59}, "notes_on_the_results": {"notes": ["Through its 4 Se, Ag1 shares edges with 2 Ag and 2 Sb, and corners with 12 Ag (Ag–Se–Ag 86 to 179°). Through its 5 Se, Ag2 shares edges with 5 Ag and 3 Sb, and corners with 9 Ag (Ag–Se–Ag 86 to 180°). Through its 5 Se, Ag3 shares edges with 6 Ag and 2 Sb, and corners with 7 Ag (Ag–Se–Ag 86 to 180°) and 2 Sb. Through its 6 Se, Sb shares edges with 12 Ag, and corners with 4 Ag and 2 Sb (Sb–Se–Sb 180°).", "No lower state came from starting with parallel or opposed spins."]}, "run_times": {"relaxation_and_ground_state": ["The learned potential PET-MAD, first guess at the structure, which DFT may not use (11 atoms): 13 s on 4 vCPUs (AMD EPYC).", "r²SCAN single point, 4 runs (11 atoms): from 14 s (36 k-points, spin-polarised) to 17 s (196 k-points, light settings) on 4 vCPUs (AMD EPYC), summing to 63 s.", "r²SCAN single point, 11 runs: from 10 s (11 atoms, 162 k-points, spin-polarised, light settings) to 41 s (22 atoms, 120 k-points, spin-polarised, light settings) on 16 vCPUs, summing to 3.2 min.", "r²SCAN relaxation (11 atoms, 180 k-points, 6 steps): 15 s on 16 vCPUs (AMD EPYC).", "r²SCAN single point with band energies (11 atoms, 200 k-points, bands at 282 k-points): 27 s on 16 vCPUs (AMD EPYC).", "r²SCAN single point with density of states (11 atoms, 72 k-points, 576-point k-mesh for the density of states): 12 s on 16 vCPUs (AMD EPYC).", "r²SCAN+SOC single point with density of states (11 atoms, 72 k-points, 576-point k-mesh for the density of states): 43 s on 16 vCPUs (AMD EPYC).", "Together these used 83 vCPU-minutes."]}}